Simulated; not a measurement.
{"formula": "Ba2BiInSe5", "space_group": "Cmc2_1", "property": "surface energy and band edges", "of": {"face": "(0 0 1)", "terminations": ["Ba, with Se at 0.23 Å beneath it as cut", "Se, with Ba at 0.54 Å beneath it as cut"]}, "method": {"name": "r²SCAN+rVV10 on a slab", "program": "dft"}, "notes": ["The cut breaks 17.0 Ba–Se (3.32 to 3.78 Å) bonds per nm², for the two new faces together.", "The slab's two sides differ, so its energy and stress are their means, and any pair of numbers is in the order of the terminations.", "The slab is bare and stoichiometric. A learned potential (PET-OMat) chose its cut.", "The values leave out spin–orbit coupling."], "caution": "Some of these results are doubtful; see the notes after them.", "structure": {"cell": {"a": 4.325, "b": 19.093, "c": 13.23}, "sites": [["Ba", "4a", 0, 0.1134, 0], ["Ba", "4a", 0, 0.129, 0.3735], ["Bi", "4a", 0, 0.2163, 0.6632], ["In", "4a", 0, 0.442, 0.2438], ["Se", "4a", 0, 0.045, 0.6322], ["Se", "4a", 0, 0.2847, 0.0177], ["Se", "4a", 0, 0.3125, 0.32], ["Se", "4a", 0, 0.3585, 0.6843], ["Se", "4a", 0, 0.4957, 0.914]], "relaxed_in": "r²SCAN+rVV10", "starting_structure": "a measured one from the Crystallography Open Database", "slab": {"atoms": 36, "thickness_A": 26.5, "surface_cell": {"a": 4.33, "b": 9.79, "gamma": 77.2}}}, "values": {"mean_surface_energy_J_per_m2": null, "ionisation_energy_eV": null, "electron_affinity_eV": null}, "ground_state": {"method": "r²SCAN+rVV10", "program": "dft", "energy_above_hull_meV_per_atom": 0, "magnetic_order": "none"}, "notes_on_the_results": {"notes": ["As cut, the slab has an electric field inside, from a polar cut or from charge that passes between its sides, and it wasn't relaxed. Another termination of this face needn't have one. Such a field tilts a slab's levels, and makes its energy depend on its thickness. So its figures are unreliable, and none is given as a value.", "The remaining notes are on the crystal's structure and ground state.", "Spin–orbit coupling narrows the gap in r²SCAN+rVV10 little, if at all. In our tests on such compounds of Pb, Bi or Po, that gap was typically 20 to 30% narrower than HSE06's, which may itself be too wide."], "on_the_method": {"known_error": "None applies, since it gives no value."}}, "run_times": {"this_property": ["The learned potential PET-OMat, first guess at the structure, which DFT may not use (18 atoms): 8 s on 4 vCPUs (Intel Xeon).", "The learned potential PET-OMat, screening and relaxations of candidate slabs, 4 runs (at most 128 atoms): from 44 s (1 face) to 7.0 min (14 faces) on 16 vCPUs (AMD EPYC), summing to 11 min.", "r²SCAN+rVV10 relaxation in a fixed cell, 2 runs (36 atoms, 8 k-points, cell with vacuum): 1.9 min (8 steps) and 3.3 min (5 steps) on 4 vCPUs.", "r²SCAN+rVV10 single point (36 atoms, 10 k-points, cell with vacuum): 55 s on 16 vCPUs (Intel Xeon).", "r²SCAN+rVV10 single point, 3 runs: from 38 s (18 atoms, 30 k-points) to 2.6 min (18 atoms, 70 k-points) on 4 vCPUs, summing to 4.3 min.", "r²SCAN+rVV10 relaxation in a fixed cell, 7 runs (cell with vacuum): from 46 s (36 atoms, 4 k-points, 7 steps) to 4.7 min (144 atoms, 2 k-points, 8 steps) on 16 vCPUs (AMD EPYC), summing to 16 min.", "r²SCAN+rVV10 single point, 19 runs: from 32 s (90 atoms, 1 k-point, cell with vacuum) to 4.6 min (54 atoms, 52 k-points, cell with vacuum) on 16 vCPUs (AMD EPYC), summing to 36 min.", "r²SCAN+rVV10 single point, 4 runs: from 36 s (36 atoms, 3 k-points, cell with vacuum) to 49 s (18 atoms, 48 k-points) on 4 vCPUs (AMD EPYC), summing to 2.7 min.", "r²SCAN+rVV10 single point with band energies, 4 runs (cell with vacuum): from 2.4 min (54 atoms, 10 k-points, bands at 21 k-points) to 12 min (144 atoms, 4 k-points, bands at 9 k-points) on 16 vCPUs (AMD EPYC), summing to 27 min.", "r²SCAN+rVV10 single point with band energies, 2 runs (18 atoms, bands at 1 k-point): 28 s (20 k-points) and 34 s (40 k-points) on 4 vCPUs (AMD EPYC).", "HSE06 single point with band energies (18 atoms, 24 k-points, bands at 1 k-point): 67 s on 32 vCPUs (AMD EPYC).", "HSE06 single point, 3 runs (cell with vacuum): from 77 s (36 atoms, 3 k-points) to 2.9 min (90 atoms, 1 k-point) on 16 vCPUs (AMD EPYC), summing to 6.6 min.", "Together these used 28 vCPU-hours.", "These runs were for 8 cuts of its faces together."]}}